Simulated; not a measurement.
{"formula": "SiC", "crystal": "4H-SiC", "space_group": "P6_3mc", "property": "how much a point defect lowers the lattice thermal conductivity", "of": {"defect": "S on C's site", "site": "2b (0.3333, 0.6667, 0.4381)", "charge": 0, "unpaired_electrons": 0, "guest's_distance_from_that_site_in_r²SCAN_Å": 0.08, "masses_amu": {"S": 32.1, "C": 12.0}, "1e20_per_cm3_as_percent_of_the_atoms": 0.1}, "series": ["Defects on C's site in 4H-SiC, at a charge of 0, as scatterers of heat", "S on C's site in 4H-SiC, at each charge, as a scatterer of heat", "S on C's site in different crystals, at a charge of 0, as a scatterer of heat"], "method": {"programs": "VASP 6.6.1 for the forces, phono3py 4.13 for three-phonon scattering and the Boltzmann equation, FourPhonon 1.3 for four-phonon scattering, and our own scripts for the sum over the three lowest branches, isotope scattering (by Tamura's formula), relaxations, force constants and T-matrix", "steps": ["The defect's spin and starting structure were taken from a separate search of ours in VASP, among several structures.", "It was relaxed in r²SCAN in supercells of 72 and 256 sites, and from r²SCAN's structure in HSE06 and in PBEsol in 72, each at that method's own lattice constants. Since one k-point can distort a defect in the small supercell, r²SCAN relaxed it there with 3 symmetric ones, and the force that one alone then leaves was taken out of the other two methods' relaxations. Its distances and stretching constants are given for the large supercell in r²SCAN, and for the small one in the other two.", "In each of those, force constants were calculated for the guest and its first neighbours, and for any far-moved or spin-bearing atoms and their neighbours, by moves of ±0.02 Å, with symmetry used for equivalent atoms. In r²SCAN's small supercell that was done for the nearest 17 atoms, out to about the second neighbours, and every method takes the outer ones' part from there. HSE06 and PBEsol take the change from the small supercell to the large one from r²SCAN. Further out, to about 8 Å, the change in the force constants comes from the defect's strain and the pure crystal's third-order constants.", "Each phonon's rate of scattering is the T-matrix's, which holds to all orders for one defect in an endless crystal (after Mingo and others, 2010). It's averaged over the defect's orientations, multiplied by the concentration, and added to the phonon's other rates. A rate that is given for a frequency is a weighted mean over the phonons within about 12% of it, each scaled to it as the fourth power (or within about 20% and as the square, for the pure crystal's). So near a sharp resonance it can be far from the rate at that very frequency. Mass and bonds interfere, so their separate parts don't add up to the whole. A resonance here is a frequency at which one scattering channel's phase shift rises through an odd multiple of π/2, where that channel scatters as strongly as it can. It may be sharp or very broad, and is counted only if the shift goes on by at least 0.1π before it falls back. The shifts are found with the crystal's spectrum smoothed over about 0.2% of its highest frequency, so a resonance that needs a sharper feature of that spectrum, such as a flat band's edge, isn't counted. In 200 tests on coarser grids of frequencies and wavevectors, 96% gave the same result within 3%. In the others the lowest resonance moved by up to 60%, or was found on only one grid.", "The pure crystal was relaxed in each method, at 0 K and with no thermal expansion. HSE06's was relaxed in r²SCAN with the hybrid's change in the forces and stress added, as found in a supercell of 72 atoms.", "Its harmonic force constants come from moving each atom by ±0.02 Å, in r²SCAN in a supercell of 256 atoms. HSE06's and PBEsol's are those, plus the method's own difference from r²SCAN in 72 atoms. Each supercell has one k-point, away from Γ, and a cutoff of 420 eV. The dipoles' long-range part has VASP's Born charges in PBEsol, and the electronic permittivity in r²SCAN from our DFT code. It's multiplied by 1.02 in HSE06 and 0.92 in PBEsol, as fitted to their distant force constants.", "Its third- and fourth-order constants were fitted to the forces in small, randomly shaken supercells, in r²SCAN and in PBEsol. HSE06 has no fit of its own. It takes r²SCAN's, with the third order multiplied by 1.03, the ratio of the two methods' cubic forces in one shaken supercell.", "The conductivity is the lattice's alone, with three-phonon, four-phonon and natural isotope scattering, and is a mean over directions unless one is named. Relaxation times were summed over a mesh of 3,703 wavevectors, except in the three lowest branches, which our own script summed over 6,000 distinct ones that crowd towards Γ. There the three- and four-phonon rates are interpolated, with the three-phonon ones near Γ calculated on meshes two and four times as fine. For longer waves than were calculated, both are taken to fall as the square of the frequency. What the full solution of the Boltzmann equation adds to the relaxation times' result was taken from a mesh of 1,125 wavevectors, and the tunnelling between branches was added."], "known_error": "This method missed our pass mark against measurements at 300 K. For 11 impurities that give few free carriers, r²SCAN's added thermal resistivity is typically off by a factor of 1.6, either way, where the mark was 1.5. The worst three are off by 2.5 to 3, and the conductivity itself typically by 22%. Of 21 pairs of their samples that differ clearly, 15 are in the right order. A twelfth impurity gave no result. The change in the force constants is cut off beyond the nearest atoms, in every method alike. Against r²SCAN's own forces for a frozen sound wave, on ten dopants, that put the bonds' part of the scattering off by about 10% in the middle of the acoustic band, and by a typical factor of 1.5 (2.7 at worst) at the lowest frequencies tested, either way. Against published calculations of 12 defects, r²SCAN's added resistivity is within 40% for nine. For three shallow dopants it's about two to four times smaller than theirs, which we haven't explained."}, "results": {"r²SCAN": {"mean_conductivity_at_300_K_W_per_m_K": {"pure": 412, "1e17 per cm³": 411, "1e18 per cm³": 405, "1e19 per cm³": 361, "1e20 per cm³": 231, "1e21 per cm³": 103}, "defects_per_cm3_that_lower_it_by": {"a tenth": 7.5e+18, "half": 1.5e+20}, "with_1e20_defects_per_cm3": {"fall_at_300_K_percent": 44, "conductivity_at_300_K_with_part_of_the_scattering_W_per_m_K": {"the change of mass alone": 327, "the change of the bonds alone": 258}, "other_conductivities_W_per_m_K": {"across c, at 300 K": {"pure": 438, "with_defects": 236}, "along c, at 300 K": {"pure": 360, "with_defects": 222}, "at 200 K": {"pure": 898, "with_defects": 426}, "at 400 K": {"pure": 260, "with_defects": 161}, "at 600 K": {"pure": 150, "with_defects": 105}, "with boundaries that limit free paths to 20 nm, at 300 K": {"pure": 32.1, "with_defects": 24.4}, "with boundaries that limit free paths to 100 nm, at 300 K": {"pure": 93.8, "with_defects": 53.2}, "with boundaries that limit free paths to 1000 nm, at 300 K": {"pure": 233, "with_defects": 112}}, "below_which_half_of_the_heat_is_carried_by_relaxation_times_at_300_K": {"frequency_THz": {"pure": 5.1}, "free_path_nm": {"pure": 700}}, "mean_scattering_rates_of_phonons_at_300_K_per_ns": {"2 THz": {"by_the_defects": 0.15, "by_their_mass_alone": 0.037, "by_their_bonds_alone": 0.11}, "3 THz": {"by_the_defects": 0.85, "by_their_mass_alone": 0.2, "by_their_bonds_alone": 0.61, "in_the_pure_crystal": 6.6}, "4 THz": {"by_the_defects": 3.2, "by_their_mass_alone": 0.71, "by_their_bonds_alone": 2.2, "in_the_pure_crystal": 6.6}, "6 THz": {"by_the_defects": 36, "by_their_mass_alone": 5.2, "by_their_bonds_alone": 20, "in_the_pure_crystal": 22}, "8 THz": {"by_the_defects": 170, "by_their_mass_alone": 32, "by_their_bonds_alone": 99, "in_the_pure_crystal": 30}, "12 THz": {"by_the_defects": 95, "by_their_mass_alone": 18, "by_their_bonds_alone": 93, "in_the_pure_crystal": 100}}}, "lowest_resonance": {"frequency_THz": 7.8}, "the_guest's_neighbours": [{"to": "3 Si", "distance_Å": 2.16, "stretching_constant_eV_per_Å2": 9.2}, {"to": "1 Si", "distance_Å": 2.48, "stretching_constant_eV_per_Å2": 0.9}], "C's_neighbours_in_the_pure_crystal": [{"to": "3 Si", "distance_Å": 1.88, "stretching_constant_eV_per_Å2": 10.3}, {"to": "1 Si", "distance_Å": 1.89, "stretching_constant_eV_per_Å2": 9.6}], "principal_stiffnesses_against_moving_that_atom_alone_eV_per_Å2": {"S": [13.2, 20.6, 20.7], "C in the pure crystal": [25.0, 25.5, 25.5]}}, "HSE06": {"mean_conductivity_at_300_K_W_per_m_K": {"pure": 454, "1e17 per cm³": 453, "1e18 per cm³": 446, "1e19 per cm³": 394, "1e20 per cm³": 244, "1e21 per cm³": 106}, "defects_per_cm3_that_lower_it_by": {"a tenth": 6.9e+18, "half": 1.3e+20}, "with_1e20_defects_per_cm3": {"fall_at_300_K_percent": 46, "conductivity_at_300_K_with_part_of_the_scattering_W_per_m_K": {"the change of mass alone": 356, "the change of the bonds alone": 274}, "other_conductivities_W_per_m_K": {"across c, at 300 K": {"pure": 482, "with_defects": 249}, "along c, at 300 K": {"pure": 396, "with_defects": 234}, "at 200 K": {"pure": 973, "with_defects": 439}, "at 400 K": {"pure": 287, "with_defects": 172}, "at 600 K": {"pure": 165, "with_defects": 113}, "with boundaries that limit free paths to 20 nm, at 300 K": {"pure": 33.0, "with_defects": 25.0}, "with boundaries that limit free paths to 100 nm, at 300 K": {"pure": 98.2, "with_defects": 54.7}, "with boundaries that limit free paths to 1000 nm, at 300 K": {"pure": 251, "with_defects": 116}}, "below_which_half_of_the_heat_is_carried_by_relaxation_times_at_300_K": {"frequency_THz": {"pure": 5.1}, "free_path_nm": {"pure": 820}}, "mean_scattering_rates_of_phonons_at_300_K_per_ns": {"2 THz": {"by_the_defects": 0.15, "by_their_mass_alone": 0.037, "by_their_bonds_alone": 0.11, "in_the_pure_crystal": 1.8}, "3 THz": {"by_the_defects": 0.89, "by_their_mass_alone": 0.2, "by_their_bonds_alone": 0.64, "in_the_pure_crystal": 6.0}, "4 THz": {"by_the_defects": 3.4, "by_their_mass_alone": 0.72, "by_their_bonds_alone": 2.4, "in_the_pure_crystal": 5.9}, "6 THz": {"by_the_defects": 40, "by_their_mass_alone": 5.3, "by_their_bonds_alone": 20, "in_the_pure_crystal": 20}, "8 THz": {"by_the_defects": 170, "by_their_mass_alone": 32, "by_their_bonds_alone": 100, "in_the_pure_crystal": 30}, "12 THz": {"by_the_defects": 97, "by_their_mass_alone": 18, "by_their_bonds_alone": 94, "in_the_pure_crystal": 91}}}, "lowest_resonance": {"frequency_THz": 7.7}, "the_guest's_neighbours": [{"to": "3 Si", "distance_Å": 2.15, "stretching_constant_eV_per_Å2": 9.8}, {"to": "1 Si"}], "C's_neighbours_in_the_pure_crystal": [{"to": "3 Si", "distance_Å": 1.88, "stretching_constant_eV_per_Å2": 10.8}, {"to": "1 Si", "distance_Å": 1.89, "stretching_constant_eV_per_Å2": 10.1}], "principal_stiffnesses_against_moving_that_atom_alone_eV_per_Å2": {"S": [13.6, 21.1, 21.2], "C in the pure crystal": [25.8, 26.3, 26.3]}}, "PBEsol": {"mean_conductivity_at_300_K_W_per_m_K": {"pure": 415, "1e17 per cm³": 414, "1e18 per cm³": 406, "1e19 per cm³": 353, "1e20 per cm³": 209, "1e21 per cm³": 90.1}, "defects_per_cm3_that_lower_it_by": {"a tenth": 6e+18, "half": 1e+20}, "with_1e20_defects_per_cm3": {"fall_at_300_K_percent": 50, "added_thermal_resistivity_at_300_K_m_K_per_kW": 2.4, "conductivity_at_300_K_with_part_of_the_scattering_W_per_m_K": {"the change of mass alone": 329, "the change of the bonds alone": 234}, "other_conductivities_W_per_m_K": {"across c, at 300 K": {"pure": 440, "with_defects": 212}, "along c, at 300 K": {"pure": 363, "with_defects": 202}, "at 200 K": {"pure": 888, "with_defects": 369}, "at 400 K": {"pure": 262, "with_defects": 149}, "at 600 K": {"pure": 151, "with_defects": 99.5}, "with boundaries that limit free paths to 20 nm, at 300 K": {"pure": 31.6, "with_defects": 23.9}, "with boundaries that limit free paths to 100 nm, at 300 K": {"pure": 92.0, "with_defects": 50.8}, "with boundaries that limit free paths to 1000 nm, at 300 K": {"pure": 230, "with_defects": 101}}, "below_which_half_of_the_heat_is_carried_by_relaxation_times_at_300_K": {"frequency_THz": {"pure": 4.9}, "free_path_nm": {"pure": 850}}, "mean_scattering_rates_of_phonons_at_300_K_per_ns": {"2 THz": {"by_the_defects": 0.22, "by_their_mass_alone": 0.043, "by_their_bonds_alone": 0.17, "in_the_pure_crystal": 2.2}, "3 THz": {"by_the_defects": 1.3, "by_their_mass_alone": 0.24, "by_their_bonds_alone": 0.99, "in_the_pure_crystal": 6.0}, "4 THz": {"by_the_defects": 6.1, "by_their_mass_alone": 0.85, "by_their_bonds_alone": 4.1, "in_the_pure_crystal": 5.8}, "6 THz": {"by_the_defects": 120, "by_their_mass_alone": 7.0, "by_their_bonds_alone": 70, "in_the_pure_crystal": 23}, "8 THz": {"by_the_defects": 130, "by_their_mass_alone": 35, "by_their_bonds_alone": 110, "in_the_pure_crystal": 35}, "12 THz": {"by_the_defects": 85, "by_their_mass_alone": 17, "by_their_bonds_alone": 95, "in_the_pure_crystal": 100}}}, "lowest_resonance": {"frequency_THz": 6.1}, "the_guest's_neighbours": [{"to": "3 Si", "distance_Å": 2.17, "stretching_constant_eV_per_Å2": 8.9}, {"to": "1 Si"}], "C's_neighbours_in_the_pure_crystal": [{"to": "3 Si", "distance_Å": 1.88, "stretching_constant_eV_per_Å2": 10.4}, {"to": "1 Si", "stretching_constant_eV_per_Å2": 9.7}], "principal_stiffnesses_against_moving_that_atom_alone_eV_per_Å2": {"S": [12.6, 18.9, 19.0], "C in the pure crystal": [23.9, 24.5, 24.5]}}}, "structure": {"host": {"cell_in_Å": {"r²SCAN": {"a": 3.076, "c": 10.071}, "HSE06": {"a": 3.069, "c": 10.048}, "PBEsol": {"a": 3.079, "c": 10.08}}, "sites_in_r²SCAN": [["Si", "2a", 0.0, 0.0, 0.0], ["Si", "2b", 0.3333, 0.6667, 0.25], ["C", "2a", 0.0, 0.0, 0.1874], ["C", "2b", 0.3333, 0.6667, 0.4381]], "starting_structure": "a calculated one from the Alexandria database"}, "the_guest's_place_in_r²SCAN_as_fractions_of_the_cell": [0.324, 0.683, 0.441], "nearby_atoms_in_r²SCAN_in_Å_from_the_guest_with_x_along_a_and_y_in_the_plane_of_a_and_b": [["S", 0.0, 0.0, 0.0], ["Si", 0.06, -2.05, 0.68], ["Si", 0.06, -0.04, -2.16], ["Si", 1.81, 0.96, 0.68], ["Si", -2.03, 1.16, 0.83], ["C", -1.46, 2.68, -0.06], ["C", -1.46, 0.83, 2.56], ["C", -3.06, -0.09, -0.07], ["C", 1.61, 0.85, 2.51], ["C", 1.61, 2.65, -0.03], ["C", 0.06, -1.84, 2.51], ["C", -1.5, 0.85, -2.59], ["C", -1.49, -2.73, -0.03], ["C", 1.61, 0.85, -2.58], ["C", 0.06, -1.84, -2.58], ["C", 3.17, -0.05, -0.03], ["C", 1.61, -2.74, -0.03]]}, "notes": {"on all the methods": ["These values are for this defect alone, spread at random, with no clusters or precipitates. The higher concentrations may be far more than the crystal can dissolve.", "Spin–orbit coupling is left out.", "In r²SCAN, the added resistivity at 1e20 per cm³ changes by 2.1% without the finest mesh of wavevectors, by relaxation times, and by 1.4% if the second neighbours' own force constants come from the strain alone.", "In the small supercell, one k-point leaves a force of up to 0.14 eV/Å in r²SCAN on the structure that was relaxed with several. So the defect feels its periodic images strongly there, and the other methods' differences from r²SCAN are less sure.", "The pure crystal's own force constants and scattering rates were calculated once beforehand, in 392 core-hours, which the runs below leave out."]}, "run_times": ["r²SCAN relaxation in VASP, 2 runs (72 to 256 atoms): 529 to 1,564 s each on 32 vCPUs (AMD EPYC, Intel Xeon).", "r²SCAN relaxation in VASP (72 atoms): 38 s on 16 vCPUs (Intel Xeon).", "r²SCAN force constants in VASP (72 atoms): 2,597 s on 16 vCPUs (Intel Xeon).", "the change in the force constants, and the supercell's stability, 4 runs: 1 to 2 s each on 4 vCPUs (Intel Xeon).", "r²SCAN force constants in VASP, 6 runs (256 atoms): 1,177 to 3,054 s each on 32 vCPUs (AMD EPYC, Intel Xeon).", "the T-matrix, and the Boltzmann equation in phono3py, 3 runs: 243 to 286 s each on 16 vCPUs (Intel Xeon).", "the scattering's phase shifts, for any resonances, 3 runs: 63 to 78 s each on 16 vCPUs (AMD EPYC).", "HSE06 relaxation in VASP (72 atoms): 215 s on 16 vCPUs (Intel Xeon).", "HSE06 force constants in VASP, 2 runs (72 atoms): 516 to 1,576 s each on 16 vCPUs (AMD EPYC, Intel Xeon).", "PBEsol relaxation in VASP (72 atoms): 88 s on 16 vCPUs (AMD EPYC).", "PBEsol force constants in VASP (72 atoms): 578 s on 16 vCPUs (AMD EPYC)."]}